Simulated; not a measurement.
{"formula": "Cu(C2SO4F3)2·4H2O", "space_group": "P-1", "property": "band gap", "method": {"name": "HSE06, without phonons or spin–orbit coupling", "program": "dft", "known_error": "In our tests on nine magnetic oxides of copper, HSE06's gap was always wider than the measured one, by 1.4 eV on average."}, "notes": ["The least direct gap is taken within one spin.", "Excitations within a partly filled d shell can absorb light far below this gap.", "Coordinates of k are in the reciprocal axes of the conventional cell.", "The remaining notes are on the crystal's structure and ground state.", "r²SCAN binds monovalent Cu in oxides too weakly against divalent Cu and the metal, by about 0.1 eV for each Cu atom in our test against measurement. So it makes Cu₂O unstable against CuO and Cu, though the real one is stable.", "r²SCAN+rVV10 can choose the wrong magnetic order, or give one to a crystal that really has none."], "caution": "The crystal's structure or ground state is in some doubt; see the notes after the results.", "structure": {"cell": {"a": 5.295, "b": 5.892, "c": 11.107, "alpha": 88.83, "beta": 84.39, "gamma": 88.04}, "sites": [["Cu", "1a", 0, 0, 0], ["H", "2i", 0.223, 0.2435, 0.1716], ["H", "2i", 0.3039, 0.0144, 0.2325], ["H", "2i", 0.2771, 0.6708, 1.0032], ["H", "2i", 0.4212, 0.8415, 0.9052], ["C", "2i", 0.0612, 0.3789, 0.8375], ["C", "2i", 0.2077, 0.4524, 0.7163], ["S", "2i", 0.2018, 0.2072, 0.6132], ["O", "2i", 0.0566, 0.8494, 0.3903], ["O", "2i", 0.149, 0.5298, 0.1342], ["O", "2i", 0.1744, 0.2181, 0.8889], ["O", "2i", 0.2548, 0.7767, 0.9351], ["O", "2i", 0.2908, 0.0891, 0.1548], ["O", "2i", 0.396, 0.0438, 0.6346], ["F", "2i", 0.0954, 0.631, 0.6648], ["F", "2i", 0.287, 0.3352, 0.4918], ["F", "2i", 0.451, 0.4949, 0.7257]], "relaxed_in": "r²SCAN+rVV10", "starting_structure": "a measured one from the Crystallography Open Database"}, "values": {"band_gap_eV": 4.63, "gap_type": "between opposite spins", "valence_top_at": "zone-boundary point k = (0.5, 0, 0)", "conduction_bottom_at": "zone-boundary point k = (0.5, 0.5, 0)", "least_direct_gap_eV": 4.89, "least_direct_gap_at": "zone-boundary point k = (0, 0.5, 0.5)", "sizes_of_the_largest_moments_within_atomic_spheres_μB": {"Cu": 0.78}}, "ground_state": {"method": "r²SCAN+rVV10", "program": "dft", "energy_above_hull_meV_per_atom": 184, "band_gap_eV": 1.88, "magnetic_order": "ferromagnetic", "kind_of_order_is_decided_in_this_method": false}, "notes_on_the_results": {"notes": ["The valence top is in the majority spin, and the conduction bottom in the other.", "The remaining notes are on the crystal's structure and ground state.", "Its volume ends 10% smaller and its cell's b ends 6% shorter than in the measured structure from which it began. The calculation leaves out thermal and zero-point expansion.", "The magnetic order is undecided, since the lowest states are too close to rank with confidence.", "The gap depends on the order: in r²SCAN+rVV10 and on the same k-points, another state, with opposed spins and no net moment, has a gap that is 0.06 eV wider."]}, "run_times": {"this_property": ["HSE06 single point with band energies (33 atoms, 24 k-points, bands at 4 k-points, spin-polarised): 92 s on 16 vCPUs (Intel Xeon)."]}}